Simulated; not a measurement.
{"molecule": "TiCl3(NMe2)", "what": "The cross section and rate for the ionisation of trichloro(dimethylamido)titanium by electrons, with its polarisability, in the gas", "formula": "C2H6Cl3NTi", "ligands": {"NMe2": "dimethylamido"}, "about": "Each species is calculated as one molecule in vacuum, in its lowest form found. Molecules are chosen to fill series, and some have never been made.", "series": ["The ions of MCl3(NMe2), in the gas", "The ions of Ti(NMe2)X3, in the gas", "The ions of TiCl3X, in the gas", "The ions of TiClₙ(NMe2), in the gas", "The ions of TiCl₄₋ₙ(NMe2)ₙ, in the gas"], "method": {"structure": "The lowest form found of the neutral, a singlet, from starts that the learned potential OrbMol-v2 proposed. It was relaxed in ωB97X-D3(BJ), in PySCF.", "cross_section": "The binary-encounter-Bethe (BEB) model of Kim and Rudd (Phys. Rev. A 50, 3954), a formula with no fitted constant, on the binding and kinetic energies of Hartree–Fock orbitals from PySCF 2.15.1. Those are in def2-TZVP. The level with the largest share (97%) of the orbital that ωB97X-D3(BJ)'s ion lacks is moved to ωB97M-V's vertical ionisation energy, as is any that lies above that, and the others keep Hartree–Fock's energies, which are often too deep. The rates depend strongly on those levels, so they're rougher than the peak. It's the total over all the ions that a collision gives, but leaves out excitation followed by autoionisation. Orbitals of like energies are listed together. Atoms beyond Ne have that basis uncontracted, and SBKJC core potentials, after Huo and Kim (Chem. Phys. Lett. 319, 576). Ionisation from those cores is left out.", "on_G₀W₀'s_levels": "The same sum, on ωB97X-D3(BJ)'s orbitals in that basis, with their binding energies from PySCF's G₀W₀ (density-fitted, by analytic continuation), and with no level moved. Each estimates a band of the photoelectron spectrum, without spin–orbit coupling, though beyond about 20 eV a real band often breaks up into satellites. Levels that DFT puts deeper than 40 eV only keep DFT's energies, and are marked so. A level's make-up is Löwdin's, in the free atoms' orbitals.", "dipole_and_polarisability": "ωB97M-V without its VV10 term, in PySCF, with all electrons in x2c-TZVPPall and diffuse functions. The polarisability is the electronic part alone, from the dipole in small static fields."}, "checks_against_measurements": ["On 1 measured peak cross section of a transition metal's compound, BEB on Hartree–Fock's levels is off by 0.30 Å² (2.0%), but that is too few to judge. BEB on G₀W₀'s levels is off by 9.7%.", "The rates, and the cross sections away from the peak, aren't checked.", "On 23 measured first photoelectron bands of transition metals' compounds (mostly closed shells), G₀W₀ is off by a mean of 0.25 eV (2.6%) and at most 0.7 eV, which passes the limit of 5% that was set beforehand. Their deeper levels aren't checked.", "On 16 measured polarisabilities (of hydrides, halides, three metallocenes and OsO4), ωB97M-V is off by a mean of 0.31 Å³ (3.6%), which passes the limit of 6% that was set beforehand, as do its trends. It had no case like this one, so this counts as unchecked."], "vertical_ionisation_energy_eV": {"ωB97M-V": 9.4, "PBE0-D3(BJ)": 9.21, "r²SCAN-D4": 9.06, "B2GP-PLYP-D3(BJ)": 9.44, "CCSD(T)": 9.55}, "Hartree–Fock_orbitals_[binding_eV,kinetic_eV,electrons]": [[10.7, 41.4, 2, "moved to the ionisation energy"], [12.2, 24.0, 2], [12.7, 24.8, 4], [13.2, 24.7, 4], [13.5, 23.5, 2], [14.1, 32.9, 4], [14.1, 35.5, 2], [14.6, 29.7, 2], [15.2, 32.9, 2], [15.7, 27.6, 2], [17.5, 34.9, 2], [17.9, 27.0, 2], [18.3, 31.7, 2], [23.5, 41.6, 2], [26.9, 37.2, 2], [29.3, 16.0, 6], [33.3, 48.5, 2], [54.1, 66.3, 6], [84.5, 37.7, 2], [307.1, 436.0, 4], [424.3, 601.9, 2]], "BEB_cross_section_Å²": {"10 eV": 0.0761, "12 eV": 0.345, "15 eV": 1.9, "20 eV": 6.31, "30 eV": 12.6, "50 eV": 17.9, "70 eV": 19.1, "100 eV": 18.6, "200 eV": 14.8, "500 eV": 8.71, "1000 eV": 5.28}, "its_peak": {"eV": 76, "Å²": 19.1}, "BEB_rate_coefficient_for_Maxwellian_electrons_m³_per_s": {"kT = 2 eV": {"value": 3.1e-16, "with_the_methods'_highest_and_lowest_ionisation_energies": [3e-16, 3.5e-16]}, "kT = 3 eV": {"value": 2.9e-15, "with_the_methods'_highest_and_lowest_ionisation_energies": [2.8e-15, 3.1e-15]}, "kT = 5 eV": {"value": 2.2e-14, "with_the_methods'_highest_and_lowest_ionisation_energies": [2.1e-14, 2.2e-14]}, "kT = 10 eV": {"value": 1.2e-13, "with_the_methods'_highest_and_lowest_ionisation_energies": [1.2e-13, 1.3e-13]}}, "on_G₀W₀'s_levels": {"G₀W₀_levels_[binding_eV,kinetic_eV,electrons,make-up]": [[9.8, 43.7, 2, "50% N 2p, 22% Cl 3p"], [11.3, 24.3, 2, "99% Cl 3p"], [11.7, 25.9, 4, "86% Cl 3p"], [12.2, 26.5, 4, "80% Cl 3p"], [12.4, 25.9, 2, "84% Cl 3p"], [12.7, 36.2, 4, "71% Cl 3p"], [12.9, 33.3, 2, "51% Cl 3p"], [13.2, 34.7, 2, "70% Cl 3p"], [14.2, 33.2, 2, "51% C 2p, 32% H 1s"], [14.8, 28.2, 2, "59% C 2p, 37% H 1s"], [16.2, 36.3, 2, "45% C 2p, 30% N 2p"], [16.5, 27.6, 2, "49% C 2p, 23% H 1s"], [16.8, 31.8, 2, "46% C 2p, 23% N 2p"], [20.9, 42.7, 2, "32% H 1s, 24% C 2s"], [23.9, 38.5, 2, "47% C 2s, 29% H 1s"], [24.3, 16.2, 6, "90% Cl 3s"], [28.3, 49.2, 2, "44% N 2s, 25% C 2s"], [46.2, 65.1, 6, "98% Ti 3p", "DFT's"], [71.5, 37.0, 2, "97% Ti 3s", "DFT's"], [281.1, 435.5, 4, "99% C 1s", "DFT's"], [393.2, 601.4, 2, "100% N 1s", "DFT's"]], "BEB_cross_section_Å²": {"10 eV": 0.022, "12 eV": 0.392, "15 eV": 3.06, "20 eV": 8.17, "30 eV": 15.2, "50 eV": 20.8, "70 eV": 21.9, "100 eV": 21.2, "200 eV": 16.7, "500 eV": 9.71, "1000 eV": 5.86}, "its_peak": {"eV": 72, "Å²": 21.9}, "BEB_rate_coefficient_for_Maxwellian_electrons_m³_per_s": {"kT = 2 eV": 4.2e-16, "kT = 3 eV": 4e-15, "kT = 5 eV": 2.8e-14, "kT = 10 eV": 1.5e-13}, "agreement": "Its first level, at 9.80 eV, is 4% above ωB97M-V's vertical ionisation energy. Its peak is 15% above that on Hartree–Fock's levels, and its rate at kT = 3 eV is 36% above theirs."}, "in_ωB97M-V": {"dipole_moment_D": 4.11, "mean_polarisability_Å³": 17.2}, "atoms_in_ωB97X-D3(BJ)_Å": "Ti 0.000 0.000 0.000; Cl -1.260 0.744 -1.622; Cl -1.138 -0.271 1.866; Cl 1.011 -1.879 -0.543; C 2.204 0.853 1.374; N 1.282 1.243 0.313; C 1.544 2.536 -0.294; H 3.233 0.785 0.983; H 2.170 1.583 2.201; H 1.934 -0.133 1.784; H 0.802 2.747 -1.074; H 1.495 3.333 0.469; H 2.551 2.548 -0.747", "run_times": ["ωB97X-D3(BJ) relaxations of a neutral species, with its vibrations, and its single points in four functionals and with spin–orbit coupling, and its ions at that structure, its Hartree–Fock orbitals and its dipole in small fields, in PySCF (13 atoms): 735 s on 8 vCPUs (Intel Xeon).", "ωB97X-D3(BJ) single points of a neutral and its cation, with the neutral's Hartree–Fock orbitals and G0W0 levels, in PySCF (13 atoms): 146 s on 8 vCPUs (Intel Xeon)."]}